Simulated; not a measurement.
{"formula": "Ag2Cu3F10", "space_group": "P1", "property": "Bader charges", "method": {"name": "r²SCAN+U (U = 3 eV on Cu), with Bader's analysis of the density", "program": "our DFT code", "known_error": "In our tests on over 100 crystals, our DFT code's and VASP's mean charges of an element differed by 0.01 e in the median, and by about 0.3 e at most, in perchlorates, where our DFT code's match a calculation with all the electrons."}, "notes": ["Sites are numbered by element in the order of the structure's list, and are given only where an element's atoms differ by 0.05 e or more.", "A Bader charge is not an oxidation state: in a salt it's usually smaller, and in an alloy it also counts how the atoms share the space.", "Our own script averages the atoms' charges, and gives any maximum of the density on a bond between two like atoms of a non-metal or metalloid to those atoms.", "The remaining notes are on the crystal's structure and ground state.", "r²SCAN+U can choose the wrong magnetic order, or give one to a crystal that really has none.", "Where Cu is beyond divalent, the gap and the moments can be false: r²SCAN with a U gave both to LaCuO₃, whose films are paramagnetic metals (Wang et al., arXiv:2504.07369, 2025).", "With a U, an order of the d orbitals can distort a crystal far more than it really does."], "caution": "Some of these results are doubtful; see the notes after them.", "structure": {"cell": {"a": 6.286, "b": 7.979, "c": 8.868, "alpha": 113.79, "beta": 104.98, "gamma": 93.97}, "sites": [["Ag", "1a", 0, 0, 0], ["Ag", "1a", 0.0151, 0.4114, 0.8419], ["Ag", "1a", 0.1758, 0.394, 0.4741], ["Ag", "1a", 0.3525, 0.0404, 0.6291], ["Cu", "1a", 0.3588, 0.8073, 0.2027], ["Cu", "1a", 0.478, 0.7672, 0.8321], ["Cu", "1a", 0.6161, 0.3043, 0.0593], ["Cu", "1a", 0.6773, 0.2475, 0.4037], ["Cu", "1a", 0.7609, 0.7351, 0.5356], ["Cu", "1a", 0.8438, 0.7611, 0.1966], ["F", "1a", 0.0187, 0.3011, 0.2134], ["F", "1a", 0.0674, 0.9666, 0.2345], ["F", "1a", 0.1185, 0.6008, 0.1113], ["F", "1a", 0.2542, 0.8243, 0.6902], ["F", "1a", 0.2664, 0.5055, 0.7484], ["F", "1a", 0.2661, 0.8308, 0.9898], ["F", "1a", 0.2945, 0.2187, 0.8539], ["F", "1a", 0.422, 0.2224, 0.5123], ["F", "1a", 0.4547, 0.8265, 0.4334], ["F", "1a", 0.4829, 0.2772, 0.2221], ["F", "1a", 0.5734, 0.6295, 0.6195], ["F", "1a", 0.6133, 0.569, 0.1644], ["F", "1a", 0.6242, 0.9766, 0.2648], ["F", "1a", 0.6459, 0.0448, 0.976], ["F", "1a", 0.7274, 0.3175, 0.883], ["F", "1a", 0.7285, 0.7102, 0.9588], ["F", "1a", 0.8624, 0.4933, 0.4721], ["F", "1a", 0.877, 0.9679, 0.75], ["F", "1a", 0.897, 0.2214, 0.577], ["F", "1a", 0.9442, 0.8192, 0.434]], "relaxed_in": "r²SCAN+U (U = 3 eV on Cu)", "starting_structure": "a calculated one from the Alexandria database"}, "values": {"mean_charges_e": null}, "ground_state": {"method": "r²SCAN+U", "program": "our DFT code", "energy_above_hull_meV_per_atom": 87, "magnetic_order": "ferrimagnetic"}, "notes_on_the_results": {"notes": ["A run for this analysis departs from the ground state's: a moment differs by 1.10 μB. So one of the two isn't converged, or they are in different states. For that reason its figures, which follow, don't count as the crystal's values.", "Bader charges, in e, as each element's mean: Ag +1.27, Cu +1.44 and F −0.69.", "Where an element's atoms differ, their charges by site are: F1 −0.66, F2 −0.69, F3 −0.68, F4 −0.65, F5 −0.65, F6 −0.70, F7 −0.67, F8 −0.68, F9 −0.70, F10 −0.70, F11 −0.72, F12 −0.73, F13 −0.72, F14 −0.70, F15 −0.66, F16 −0.72, F17 −0.69, F18 −0.65, F19 −0.66 and F20 −0.70.", "The atoms' regions have mean volumes, in Å³, of: Ag 16.6, Cu 9.4 and F 13.1.", "The remaining notes are on the crystal's structure and ground state.", "The crystal's relaxation moved far from the starting structure.", "The crystal's relaxation began in space group C2/m with 30 atoms in the primitive cell, and didn't keep that symmetry.", "The crystal has moments on Ag, which has no U, and in our tests on such compounds the gap in r²SCAN+U was typically a third of HSE06's."]}, "run_times": {"this_property": ["Our DFT code, r²SCAN+U single point with Bader charges (30 atoms, 120 k-points, spin-polarised): 3.7 min on 16 vCPUs (AMD EPYC)."]}}